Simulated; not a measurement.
{"formula": "TlGdS2", "space_group": "R-3m", "property": "refractive index and optical absorption", "method": {"name": "r²SCAN+rVV10 by independent particles, moved to HSE06's gap, without excitons, local fields, phonons or spin–orbit coupling", "program": "dft", "known_error": "We have no test on magnets, and in our tests on 54 other crystals with direct gaps over 1.2 eV, it missed the refractive index measured below the gap by 3% on average."}, "notes": ["In a magnet one shift for all transitions is crude, and those within an ion's own shell, which colour many such crystals, are missing. If p, d or f levels of Tl form a band edge, spin–orbit coupling mixes them, which can brighten a weak or forbidden transition, though not one that parity forbids. r²SCAN+rVV10 misplaces the f levels of Gd, so the transitions from or to them are unreliable.", "Spin–orbit coupling, which is left out, narrows the band gap by an estimated 0.10 eV, and may move the onsets by as much.", "The onsets share the error of HSE06's gap. In our tests on 150 semiconductors to which it gave 1 to 4 eV, HSE06 missed the measured gap by 0.3 eV on average, and was up to about 1 eV too narrow in ionic ones.", "The remaining notes are on the crystal's structure and ground state.", "The gap in r²SCAN+rVV10 is typically 20 to 30% too narrow, by our tests.", "With spin–orbit coupling a gap in r²SCAN+rVV10 is usually too narrow, so it needn't be nearer the real one than the gap without.", "r²SCAN+rVV10 can choose the wrong magnetic order, or give one to a crystal that really has none."], "caution": "Some of these results are doubtful; see the notes after them.", "values": {"refractive_index_at_long_wavelengths": 2.6, "electronic_permittivity": 6.76, "refractive_index_at_589_nm": 2.79, "refractive_index_at_589_nm_by_polarisation": {"across c": 2.77, "along c": 2.83}, "birefringence_at_long_wavelengths": 0.054, "birefringence_at_589_nm": 0.066, "abbe_number": null, "onset_of_direct_absorption_at_1_per_μm_eV": 3.12, "onset_above_band_gap_eV": 0.88, "onset_of_direct_absorption_at_10_per_μm_eV": 3.53, "direct_absorption_at_589_nm_per_μm": 0, "efficiency_of_an_ideal_solar_cell_0.5_μm_thick_by_direct_absorption_percent": 3.1}, "structure": {"cell": {"a": 4.039, "c": 22.327}, "sites": [["Tl", "3a", 0, 0, 0], ["Gd", "3b", 0, 0, 0.5], ["S", "6c", 0, 0, 0.2339]], "relaxed_in": "r²SCAN+rVV10", "starting_structure": "a calculated one from the Materials Project"}, "ground_state": {"method": "r²SCAN+rVV10", "program": "dft", "energy_above_hull_meV_per_atom": 0, "magnetic_order": "antiferromagnetic"}, "notes_on_the_results": {"notes": ["Every transition is moved up by 0.39 eV, which makes the least direct gap 2.25 eV, as in HSE06. That is also its band gap.", "The transition across r²SCAN+rVV10's least direct gap is forbidden or nearly so: its Kane energy 2|p|²/m is under 0.01 eV. The first transition at that point whose mean Kane energy is 1 eV or more lies 1.94 eV higher.", "Direct absorption that is under 1 per μm, but can still matter in a thick piece, begins at the least direct gap of 2.25 eV.", "The polarisations' onsets lie close together: their spread, from where one reaches 1 per μm to where all do, is 0.06 eV.", "Up to 9 eV, the mean ε₂, smoothed, has a peak of 14 at 4.7 eV.", "The mean index rises by 0.1682 from 656 to 486 nm, for an Abbe number of 10.7, which doesn't count, since the crystal absorbs at or near those wavelengths.", "Sunlight (AM1.5G) offers 9.8 mA/cm² above the band gap of 2.25 eV, of which a film 500 nm thick on a mirror, with no reflection at its front, absorbs 1.8. With only the radiative loss of a perfect absorber with that gap, a film's efficiency would be 3.1%.", "The order of its spins splits polarisations that the given structure makes alike, so the spread of the onsets is unsure, and the birefringence may owe something to that order.", "The remaining notes are on the crystal's structure and ground state.", "In rougher runs, whose k-points may differ, another magnetic order has nearly the lowest one's energy, and a gap in r²SCAN+rVV10 that is about 0.4 eV wider."]}, "run_times": {"this_property": ["HSE06 single point with band energies (8 atoms, 36 k-points, bands at 5 k-points, spin-polarised): 23 s on 16 vCPUs (AMD EPYC).", "PBEsol+U single point (8 atoms, 15 k-points, spin-polarised): 6 s on 4 vCPUs (AMD EPYC).", "HSE06 single point (8 atoms, 36 k-points, spin-polarised): 52 s on 16 vCPUs (AMD EPYC).", "r²SCAN+rVV10 single point with independent-particle optics, 2 runs (8 atoms, 200 k-points, spin-polarised): 25 s (1 k-point for the optics, 39 empty bands) and 7.0 min (63 empty bands) on 16 vCPUs (AMD EPYC).", "Together these used 2.3 vCPU-hours."]}}